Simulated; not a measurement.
{"property": "adsorption energy", "adsorbate": "AcOH", "adsorbate_name": "acetic acid", "adsorbate_formula": "C2H4O2", "surface": "bare amorphous HfO₂", "series": ["Adsorption of AcOH on bare HfO₂, changing its form and face", "Adsorption of AcOH on amorphous HfO₂, changing how the surface is ended"], "definition": "The energy of the slab with one adsorbate, less those of the relaxed clean slab and the free adsorbate, so that a negative one means binding. It has no zero-point, thermal or spin–orbit term.", "method": "Plane-wave PAW DFT, with a dipole correction and Gaussian smearing of 0.01 eV, extrapolated to none. r²SCAN+rVV10 relaxed the slabs at a cutoff of 570 eV with the Γ point. rev-vdW-DF2, RPBE-D3, HSE06-D3 and ωB97M-V are self-consistent single points on those structures, at 510 eV (570 for ωB97M-V). D3 is the dftd3 library's, with zero damping for RPBE and Becke–Johnson damping for HSE06. The free adsorbate is in a box, at Γ. The DFT code's cutoffs are the middle of a smooth edge, and its single points have its search for lower electronic states. The slab's runs have no spin, and that with the adsorbate was tested for a magnetic state.", "slab": "The slab was cut from a glass that the learned potential PET-MAD-S 1.6 quenched from the melt, and that r²SCAN+rVV10 relaxed to zero stress. Its lower part is held, and carries three split water molecules. That potential placed the water, and annealed the slab, and r²SCAN+rVV10 then chose among several forms. Its cell has 59 O, 28 Hf and 6 H, and one adsorbate on one side, which is 0.84 per nm².", "search": "The learned potential PET-MAD with D3 and another learned potential proposed poses from 240 starts and 48 further moves. DFT took a few steps in 12 trials, and went on to relax 8. The search was for the whole molecule, and didn't look for its reactions, whose products may lie much lower. Starts were put in contact, so a barrier may lie between the gas and a structure here.", "known_errors": "Against 25 measured energies of small molecules on bare MgO, TiO₂ and ZnO, r²SCAN+rVV10 passed our check. It missed them by 0.12 eV on average (20% of their mean), always binding too strongly, and changes between like cases by 0.08 eV (23%). The other methods' errors in the energies were 9% in rev-vdW-DF2, 17% in RPBE-D3, 24% in HSE06-D3 and 19% in ωB97M-V. None of those faces was a glass, so this case counts as unchecked. In 76 adsorptions of molecules on silicon and, less often, its oxide and nitride, mostly weak ones, the mean differences from our values corrected to CCSD(T) were 8% (0.05 eV) for r²SCAN+rVV10, 10% for rev-vdW-DF2, 12% for ωB97M-V, 15% for RPBE-D3 and 17% for HSE06-D3. In 70 random cases, two searches that were at least as thorough as this one differed by over 0.05 eV in five (by up to 1.2 eV, or about 50%), and in a sixth only one of them found a minimum with the molecule whole. So a lower structure is missed in a few per cent or more. In 25 cases, 1.3 to 2 times the area moved the energy by 0.02 eV on average (1%), and 0.19 at most. In 27 cases on nine crystalline faces, a slab half as thick again moved it by 0.01 eV on average (1%) and 0.08 at most, but on rutile TiO₂(110) the thickness moved it by up to 0.3 eV (12%). ", "notes": ["This is one patch of 1.2 nm² of one glass, whose sites differ from each other and from other patches'."], "adsorption_energy_eV": {"r²SCAN+rVV10": -1.99, "rev-vdW-DF2": -1.7, "RPBE-D3": -1.46, "HSE06-D3": -1.89, "ωB97M-V": -2.02}, "agreement": "The 5 functionals agree on the sign. They span 0.56 eV, or 28% of r²SCAN+rVV10's value.", "lower_product_from_another_start": {"about": "So in r²SCAN+rVV10 the whole adsorbate is at best metastable. The barrier to this wasn't calculated and may be high, and other products may lie lower.", "binding": "It is split into C2H3O2 (bonded to the surface's Hf) and H (bonded to the surface's O). Within the adsorbate 1 O–H bond opened.", "energy_from_the_same_zero_eV": {"r²SCAN+rVV10": -2.67, "rev-vdW-DF2": -2.39, "RPBE-D3": -2.1, "HSE06-D3": -2.7, "ωB97M-V": -2.72}}, "log10_of_the_desorption_rate_per_s": {"about": "Only an estimate, which takes the binding energy for the barrier. Its prefactor of 1e16 per second is assumed, and could be off by two or three powers of ten. Each 0.1 eV of error in the energy is about another, and r²SCAN+rVV10 mostly binds too strongly, so the true rate is probably higher, and may lie outside the range. A reaction may come first.", "150 °C": {"r²SCAN+rVV10": -8, "range_over_the_functionals": [-8, -1]}, "300 °C": {"r²SCAN+rVV10": -1, "range_over_the_functionals": [-2, 3]}}, "in_r²SCAN+rVV10": {"geometry": {"about": "A bond here is a distance within 0.4 Å of the sum of two covalent radii, or 0.3 Å with H.", "binding": "1 of its O is bonded to 1 Hf of the surface. It donates 1 hydrogen bond.", "bonds_to_the_surface": {"adsorbate O (which had bonds to 1 C) to surface Hf (which had bonds to 5 O)": {"ang": [2.18], "bond_index_ICOBI": [0.44]}}, "hydrogen_bonds_ang": [{"adsorbate O–H···O": 1.54}], "height_of_its_lowest_O_over_the_outermost_O_ang": -1.23, "its_most_changed_bonds_free_and_adsorbed_ang": {"O–H": [[0.968, 1.031]], "C–O": [[1.356, 1.31], [1.203, 1.244]], "C–C": [[1.496, 1.479]]}, "largest_move_in_the_slab_but_for_H_ang": {"O": 0.19}, "shortest_distance_to_its_periodic_images_ang": 8.62}, "parts_of_the_energy_eV": {"straining_the_slab": 0.35, "straining_the_adsorbate": 0.21, "joining_the_two_in_those_shapes": -2.55}, "rVV10's_term_within_the_whole_eV": -0.41, "bader_charges_e": {"net_on_the_adsorbate's_atoms": -0.01, "at_its_closest_bonds_before_and_after": {"adsorbate O (which had bonds to 1 C)": [-1.23, -1.27], "surface Hf (which had bonds to 5 O)": [2.67, 2.73]}}, "dipole_of_the_free_adsorbate_debye": 1.77, "shift_of_the_vacuum_level_on_adsorption_eV": -0.47, "other_relaxed_structures": [{"binding": "2 of its O are each bonded to 1 Hf of the surface; 1 of its C is bonded to 1 O of the surface.", "closest_bonds": ["adsorbate O (which had bonds to 1 C) to surface Hf (which had bonds to 6 O), 2.03 Å", "adsorbate O (which had bonds to 1 C and 1 H) to surface Hf (which had bonds to 5 O), 2.33 Å"], "energy_from_the_same_zero_eV": -1.96}], "structure": {"about": "In Å, from the slab's nearest atom, with z along the outward normal.", "cell_ang": [[11.045, 0.0, 0.0], [-0.301, 10.819, 0.0], [0.0, 0.0, 32.0]], "adsorbate": ["C 2.12 0.05 3.98", "C 1.35 -0.19 2.74", "O 0.20 -0.65 2.76", "O 1.97 0.08 1.62", "H 2.76 0.93 3.85", "H 2.74 -0.83 4.16", "H 1.44 0.18 4.82", "H 1.29 -0.01 0.85"], "nearest_atoms_of_the_slab": ["O 0.00 0.00 0.00", "Hf -1.11 -1.29 1.14", "O 3.23 2.86 2.43", "O 3.15 -2.47 2.10", "O 0.24 -2.89 1.12", "O -2.13 0.45 1.60", "Hf 4.40 -1.56 0.94", "Hf -0.85 2.12 0.68", "O -0.01 2.52 2.43", "O 1.01 2.96 0.24", "O 4.83 0.59 0.64", "Hf 0.27 -0.12 -2.10", "O 3.63 -1.19 -0.86", "O 2.08 0.96 -2.11", "O 1.05 -1.96 -1.95", "O 3.54 2.35 -0.70", "Hf 1.51 3.78 2.04", "O -2.24 -3.09 1.58", "Hf 4.52 2.70 0.99", "O -0.29 2.08 -1.80", "Hf 4.27 0.64 -1.53"]}}, "orbital_levels_from_the_vacuum_eV": {"about": "A thin slab's edges differ from a thick crystal's, and may be those of either face. An empty level within 1.2 eV of the vacuum is left out.", "r²SCAN+rVV10": {"clean_slab_over_the_whole_zone": {"highest_filled": -7.07, "lowest_empty": -2.8}, "free_adsorbate": {"highest_filled": -6.82}, "with_the_adsorbate_on_the_mesh": {"highest_filled": -6.63, "lowest_empty": -2.25, "shares_of_those_on_the_adsorbate": [0.0, 0.04]}}, "HSE06": {"clean_slab_over_the_whole_zone": {"highest_filled": -7.76, "lowest_empty": -2.43}, "free_adsorbate": {"highest_filled": -7.8}, "with_the_adsorbate_on_the_mesh": {"highest_filled": -7.32, "lowest_empty": -1.85, "shares_of_those_on_the_adsorbate": [0.0, 0.04]}}}, "runs_below": "They are those on the slab with its adsorbate, and any that ran out of memory. The references' had like inputs, and are left out with their warnings. The first steps were stopped after six on purpose, which the DFT code can call a failure.", "run_times": ["relaxations with a learned potential, and not DFT (101 atoms): 19 s on one shared H100.", "search for poses with the learned potential PET-MAD-S 1.6.0 and D3 (101 atoms): 1,602 s on 16 vCPUs (AMD EPYC).", "r²SCAN+rVV10 first steps from several poses in the DFT code, 4 runs (101 atoms): 206 to 817 s each on 8 vCPUs (AMD EPYC, Intel Xeon).", "r²SCAN+rVV10 relaxation, 7 runs (101 atoms): 86 to 695 s each on 8 vCPUs (AMD EPYC, Intel Xeon).", "r²SCAN+rVV10 single point, 4 runs (101 atoms): 210 to 474 s each on 8 vCPUs (AMD EPYC, Intel Xeon).", "rev-vdW-DF2 and RPBE single points, 2 runs (101 atoms): 44 to 62 s each on 8 vCPUs (AMD EPYC).", "HSE06 single point, 2 runs (101 atoms): 535 to 767 s each on 8 vCPUs (AMD EPYC).", "run in the DFT code that needed more memory, 2 runs: 1,243 to 1,948 s each on 8 vCPUs (AMD EPYC, Intel Xeon).", "ωB97M-V single point, 2 runs (101 atoms): 1,695 to 2,385 s each on 16 vCPUs (Intel Xeon)."]}